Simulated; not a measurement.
{"formula": "Ni4Pt5", "space_group": "I4/mmm", "property": "magnetocrystalline anisotropy and orbital moments", "method": {"name": "r²SCAN with spin–orbit coupling, in the projected form, by second variation, summed by tetrahedra, without the spins' canting", "program": "dft", "known_error": "On 20 ferromagnetic metals in our tests, given their measured structures and orders, it had the measured easy direction for 16 and the anisotropy constant within a factor of two for 10, but another order can reverse its sign. r²SCAN has no unique form for spins that can tilt. On 60 random magnets with small cells, in the DFT code but with smearing, older PAW data and coarser k-meshes, the spin–orbit part in its multicollinear form, which we trust less, differed from the projected form's by a median of 21%, and had the other sign for 6."}, "notes": ["The anisotropy field is 2K/M, the magnetic hardness is √(K/μ₀M²), and the bound on the energy product is for a coercivity as large as that field.", "With so heavy an element, second variation can be a third off a self-consistent result.", "The anisotropy is for 0 K, and includes the dipolar energy. We haven't tested the orbital moments against measurements.", "An element's sites are numbered as they come in the structure.", "The remaining notes are on the crystal's structure and ground state.", "r²SCAN can give a metal moments that are too large, or that the real one lacks, and can choose the wrong order."], "structure": {"cell": {"a": 7.958, "c": 3.851}, "sites": [["Ni", "8i", 0.344, 0, 0], ["Pt", "2a", 0, 0, 0], ["Pt", "8h", 0.3288, 0.3288, 0]], "relaxed_in": "r²SCAN", "starting_structure": "a calculated one from the Alexandria database"}, "values": {"anisotropy_constant_MJ_per_m3": 2.09, "anisotropy_energy_meV_per_magnetic_atom": 0.4, "easy_axis": "c", "direction_is_clear_of_the_k_point_error": true, "anisotropy_field_T": 11, "magnetic_hardness_parameter": 3.53, "bound_on_the_energy_product_kJ_per_m3": 42, "spin_magnetisation_T": 0.46, "orbital_moments_μB": {"spins along c": {"Ni": 0.035, "Pt1": 0.08, "Pt2": 0.048}, "spins along a": {"Ni": 0.043, "Pt1": 0.048, "Pt2": 0.049}}}, "ground_state": {"method": "r²SCAN", "program": "dft", "energy_above_hull_meV_per_atom": 52, "magnetic_order": "ferromagnetic"}, "notes_on_the_results": {"notes": ["Spin–orbit coupling is added to the collinear state by second variation. In r²SCAN the spin moments within atomic spheres are Ni 1.04, Pt1 0.17, Pt2 0.21 μB.", "The easy axis is c. Spins at right angles to it, along a, cost 0.397 meV per magnetic atom more, so K = 2.09 MJ/m³, to within about 0.18 from the k-points and how they are summed.", "In meV per magnetic atom, the energy along a less that along c is made of +0.46 from spin–orbit coupling in second variation with smearing, −0.07 from removing the smearing and +0.00 from the dipolar fields between the atoms (without a sample's shape). Half the change in each element's spin–orbit energy is Ni +0.10, Pt +0.31. That splits what two elements cause together equally between them, and would add up to the first part if second order were exact.", "Orbital moments are means over a site's atoms, projected on orthogonalised (Löwdin) atomic orbitals, in second variation, and positive where parallel to the atom's spin.", "The dipolar part is summed over the spin density of the run without spin–orbit coupling. It leaves out each atom's field on itself, taking an atom to be all the points that lie nearest to it.", "In its projected form, r²SCAN sees the spin density only along the direction that is being tested, so a tilt of the spins away from that direction has no exchange field. Symmetry lets the spins cant when they lie along some of these directions. The projected form leaves out the energy of that canting, which can exceed the whole anisotropy, and reverse its sign.", "The finest k-mesh has 9,720 points. The directions' energies are summed on it by tetrahedra, which have no smearing but converge more slowly with the k-mesh. The density, the spin and orbital moments and the elements' shares have a Gaussian smearing of 0.1 eV. The PAW data and the cutoff, of 627 eV, are the defaults of the DFT code.", "The remaining notes are on the crystal's structure and ground state.", "Another structure of this formula, one from Alexandria in space group C2/m, lies 12 meV per atom below the crystal."]}, "run_times": {"this_property": ["r²SCAN single point (9 atoms, 360 k-points, spin-polarised): 1.8 min on 4 vCPUs (Intel Xeon).", "NumPy and SciPy, dipolar sum over the spin density: 14 s on 4 vCPUs (Intel Xeon).", "r²SCAN single point with force-theorem magnetic anisotropy, continued from the converged state, 2 runs (9 atoms, 360 k-points, spin-polarised): 11 min (2,880-point k-mesh for the non-self-consistent bands) and 20 min (9,720-point k-mesh for the non-self-consistent bands) on 4 vCPUs (Intel Xeon).", "Together these used 2.2 vCPU-hours."]}}